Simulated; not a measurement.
{"formula": "MgV2O2F6", "space_group": "C2", "property": "a calculation that gave no result", "of": {"calculation": "magnetocrystalline anisotropy", "settings": {"functional": "r2SCAN", "self-consistent": false}}, "method": {"name": "magnetocrystalline anisotropy, for the crystal as relaxed in r²SCAN+U (U = 1 eV on V)", "program": "dft"}, "notes": ["The remaining notes are on the crystal's structure and ground state.", "In our tests on five chlorides and bromides, the gap in r²SCAN with a U was up to 1.5 eV too narrow. We have tested no fluoride, whose gap may be several eV too narrow.", "r²SCAN+U can choose the wrong magnetic order, or give one to a crystal that really has none.", "A U can give moments to a compound with one d electron that really has none, as it does the metal SrVO₃, and VO₂, whose ions really pair."], "caution": "The crystal's structure or ground state is in some doubt; see the notes after the results.", "structure": {"cell": {"a": 13.63, "b": 4.707, "c": 4.58, "beta": 108.3}, "sites": [["Mg", "2a", 0, 0, 0], ["V", "4c", 0.1963, 0.0792, 0.6752], ["O", "4c", 0.205, 0.3414, 0.4476], ["F", "4c", 0.0895, 0.2065, 0.8344], ["F", "4c", 0.0888, 0.8666, 0.3802], ["F", "4c", 0.2023, 0.745, 0.9653]], "relaxed_in": "r²SCAN+U (U = 1 eV on V)", "starting_structure": "a calculated one from the Materials Project"}, "ground_state": {"method": "r²SCAN+U", "program": "dft", "energy_above_hull_meV_per_atom": 88, "magnetic_order": "ferromagnetic", "kind_of_order_is_decided_in_this_method": false}, "notes_on_the_results": {"notes": ["The anisotropy is not settled, since second variation couldn't be solved, and self-consistent runs alone aren't made for an order of so low a symmetry. The finest k-mesh has 64 points, with a smearing of 0.05 eV.", "The remaining notes are on the crystal's structure and ground state.", "Another structure of this formula, one from the Materials Project in space group P1, lies 25 meV per atom below the crystal.", "The magnetic order is undecided, since the lowest states are too close to rank with confidence."]}, "run_times": {"this_calculation": ["r²SCAN single point with force-theorem magnetic anisotropy, stopped by an error (11 atoms, 64 k-points, spin-polarised): 26 s on 16 vCPUs (Intel Xeon).", "r²SCAN single point (11 atoms, 64 k-points, spin-polarised): 52 s on 4 vCPUs (Intel Xeon).", "pymatgen, Ewald sums of magnetic dipoles: 2 s on 4 vCPUs (AMD EPYC).", "Together these used 11 vCPU-minutes."]}}